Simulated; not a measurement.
{"formula": "SrAu2Sn2", "space_group": "C2/m", "property": "electric field gradients and quadrupole couplings", "method": {"name": "r²SCAN", "program": "dft", "known_error": "These runs use's own PAW data, which differ from the ground state's."}, "notes": ["The gradients are for atoms at rest. Vzz is the tensor's principal value of largest size. A coupling is the size of eQVzz/h, for the isotope's tabulated quadrupole moment Q (Stone, IAEA, INDC(NDS)-0833, 2021).", "Spin–orbit coupling is left out, which can move the gradients at and beside Au and Sn. In our tests it moved some heavy elements' by next to nothing, and Bi's in Bi₂Se₃ by over half."], "caution": "Some of these results are doubtful; see the notes after them.", "values": {"sites": {"Sr": {"Vzz_1e21_V_per_m2": -2.93, "asymmetry": 0.24, "isotope": "87Sr", "quadrupole_coupling_size_MHz": 21.6, "highest_NQR_line_MHz": 3.58}, "Au": {"Vzz_1e21_V_per_m2": 7.75, "asymmetry": 0.99, "isotope": "197Au", "quadrupole_coupling_size_MHz": 103, "highest_NQR_line_MHz": 59.1}, "Sn": {"Vzz_1e21_V_per_m2": 8.01, "asymmetry": 0.35}}}, "structure": {"cell": {"a": 6.757, "b": 6.912, "c": 6.276, "beta": 119.43}, "sites": [["Sr", "2a", 0, 0, 0], ["Au", "4h", 0, 0.21, 0.5], ["Sn", "4i", 0.4021, 0, 0.7366]], "relaxed_in": "r²SCAN", "starting_structure": "a calculated one from the Alexandria database"}, "ground_state": {"method": "r²SCAN", "program": "dft", "energy_above_hull_meV_per_atom": 28, "magnetic_order": "none"}, "notes_on_the_results": {"notes": ["By Löwdin's projections in the DFT code, Au's d orbitals hold 9.66 electrons, and dxy + dx²−y² − (dxz + dyz)/2 − dz² is −0.01, with z along the axis of Vzz. These counts move charge from anions to cations, so they compare only between sites with like neighbours, and to about 0.03 electron. A positive imbalance makes Vzz more positive, but uneven p orbitals, which aren't counted, often outweigh it.", "The gradient at Au is less sure than the known error says. Those of linear gold(I) were 11 to 38% too small, and those of square-planar gold(III) up to 1.9 mm/s off, most of all where the measured one is near zero.", "At Sr and Sn, a coarser mesh of k-points may change the gradient by up to a quarter, or by 0.04 × 10²¹ V/m² where it is small.", "Where the asymmetry is near 1, Vzz's sign and axis say little.", "The remaining notes are on the crystal's structure and ground state.", "The crystal lies 28 meV per atom above another structure of this formula, one from the Materials Project in space group P4/nmm."]}, "run_times": {"this_property": ["r²SCAN single point with electric field gradients (5 atoms, 3,120 k-points): 1.8 min on 4 vCPUs (Intel Xeon).", "r²SCAN single point with electric field gradients on a coarser k-mesh as a check (5 atoms, 1,690 k-points): 87 s on 4 vCPUs (Intel Xeon).", "r²SCAN single point (5 atoms, 800 k-points): 53 s on 4 vCPUs (Intel Xeon).", "Together these used 17 vCPU-minutes."]}}